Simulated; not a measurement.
{"formula": "Cs3Mo2Br9", "space_group": "P6_3/mmc", "property": "effective masses", "method": {"name": "r²SCAN+U+rVV10 without spin–orbit coupling or phonons, as the bare bands' conductivity masses, averaged over each edge's carriers at 300 K", "program": "The DFT code and BoltzTraP2 26.3.1"}, "notes": ["A carrier's mass is the harmonic mean over directions.", "The distance to the next band is the least at one k-point, among the states within 0.1 eV of the edge.", "The masses are averaged over magnetic domains.", "Spin–orbit coupling splits a degenerate valence top, and can make the holes' density-of-states mass lighter.", "The moments are held in their order, which a real crystal may have lost at 300 K. Another order, even of nearly the same energy, can halve or double a heavy mass.", "Values are capped at 50 mₑ. A heavier mass is only rough, and the interpolation's noise can make it far too light.", "These masses can depend strongly on the U, and with the same U two codes differed by a quarter in one of our tests. Real carriers in such a crystal may hop as small polarons, which are left out.", "The remaining notes are on the crystal's structure and ground state.", "r²SCAN+U+rVV10 can choose the wrong magnetic order, or give one to a crystal that really has none."], "caution": "Some of these results are doubtful; see the notes after them.", "values": {"electron_mass_mₑ": 2.8, "electron_masses_by_direction_mₑ": {"in the ab plane": 1.9, "along c": 37}, "electron_density_of_states_mass_mₑ": 4.0, "effective_density_of_conduction_states_at_300_K_per_cm3": 2e+20, "distance_to_the_next_conduction_band_of_its_spin_eV": 0.0, "hole_mass_mₑ": 5.8, "hole_masses_by_direction_mₑ": {"in the ab plane": 3.9, "along c": "over 50"}, "hole_density_of_states_mass_mₑ": 7.3, "effective_density_of_valence_states_at_300_K_per_cm3": 4.9e+20, "distance_to_the_next_valence_band_of_its_spin_eV": 0.0}, "structure": {"cell": {"a": 7.562, "c": 18.949}, "sites": [["Cs", "2b", 0, 0, 0.25], ["Cs", "4f", "1/3", "2/3", 0.0732], ["Mo", "4f", "1/3", "2/3", 0.6621], ["Br", "6h", 0.5046, 0.0092, 0.25], ["Br", "12k", 0.17, 0.34, 0.5878]], "relaxed_in": "r²SCAN+U+rVV10 (U = 2.7 eV on Mo)", "starting_structure": "a measured one from the Crystallography Open Database"}, "ground_state": {"method": "r²SCAN+U+rVV10", "program": "dft", "energy_above_hull_meV_per_atom": 0, "magnetic_order": "antiferromagnetic"}, "notes_on_the_results": {"notes": ["Two bands of one spin meet at the conduction bottom, to within 5 meV.", "Holes: 3.90 mₑ in the ab plane and 480 along c, with a harmonic mean of 5.83. Their density-of-states mass, with all bands and valleys, is 7.30 mₑ. Two bands of one spin meet at the edge, to within 5 meV.", "The magnetic cell is twice as large as the crystal's primitive cell. That folds the bands, so the next band can be the same one, brought from another wavevector.", "The remaining notes are on the crystal's structure and ground state.", "A U works against bonds between atoms of Mo or W, and favours moments in their place. In this crystal, atoms of Mo or W have moments, and their polyhedra share edges or faces. Not all such neighbours really bond. But if these do, their moments, their couplings and the gap may be false, and a form with shorter bonds may be more stable.", "The gap in r²SCAN+U+rVV10 may be too narrow, but a U on Mo or W can also open a gap in a crystal that is really a metal."], "on_the_method": {"known_error": "We have no test on magnets or on bands as narrow as its holes', whose masses depend strongly on the functional and the U, and whose real carriers often hop as small polarons."}}, "run_times": {"this_property": ["r²SCAN+U+rVV10 single point with band energies, 7 runs (56 atoms, 30 k-points, spin-polarised): from 79 s (bands at 12 k-points) to 11 min (bands at 160 k-points) on 16 vCPUs (AMD EPYC), summing to 43 min.", "BoltzTraP2, band interpolation and Boltzmann transport (56 atoms, 52 bands, 105 irreducible k-points): 7 s on 4 vCPUs (AMD EPYC).", "Together these used 11 vCPU-hours."]}}